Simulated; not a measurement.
{"formula": "Yb(SeO3)Cl", "space_group": "Pnma", "property": "effective masses", "method": {"name": "r²SCAN without spin–orbit coupling or phonons, as the bare bands' conductivity masses, averaged over each edge's carriers at 300 K", "program": "The DFT code and BoltzTraP2 26.3.1"}, "notes": ["A carrier's mass is the harmonic mean over directions.", "The distance to the next band is the least at one k-point, among the states within 0.1 eV of the edge.", "Spin–orbit coupling on its heavy atoms can change the masses markedly.", "The moments are held in their order, which a real crystal may have lost at 300 K. Another order, even of nearly the same energy, can halve or double a heavy mass.", "Values are capped at 50 mₑ. A heavier mass is only rough, and the interpolation's noise can make it far too light.", "The remaining notes are on the crystal's structure and ground state.", "r²SCAN binds trivalent Yb too weakly, by about 0.6 eV for each Yb atom beyond its usual error, and divalent YbCl₂ by 0.4, in our tests against measurement. It also puts Yb's filled 4f levels too high, which narrows the gap of a compound of divalent Yb or closes it.", "Beside the open 4f shell of trivalent Ce, Eu or Yb, the gap in r²SCAN usually opens at the 4f levels, and was 4 to 8 times too narrow in our tests on five oxides.", "r²SCAN can choose the wrong magnetic order, or give one to a crystal that really has none."], "caution": "Some of these results are doubtful; see the notes after them.", "structure": {"cell": {"a": 7.223, "b": 6.862, "c": 8.682}, "sites": [["Yb", "4c", 0.1023, 0.25, 0.0402], ["Se", "4c", 0.2118, 0.25, 0.6355], ["Cl", "4c", 0.4359, 0.25, 0.1849], ["O", "4c", 0.2537, 0.25, 0.8251], ["O", "8d", 0.1386, 0.5723, 0.0707]], "relaxed_in": "r²SCAN", "starting_structure": "a calculated one from the Materials Project"}, "values": {"electron_mass_mₑ": "over 50", "electron_masses_by_direction_mₑ": {"along c": "over 50", "along a": "over 50", "along b": "over 50"}, "electron_density_of_states_mass_mₑ": 30, "effective_density_of_conduction_states_at_300_K_per_cm3": 4.1e+21, "distance_to_the_next_conduction_band_of_its_spin_eV": 0.0, "hole_mass_mₑ": 4.9, "hole_masses_by_direction_mₑ": {"along a": 3.4, "along c": 4.6, "along b": 9.4}, "hole_density_of_states_mass_mₑ": 5.8, "effective_density_of_valence_states_at_300_K_per_cm3": 3.5e+20, "distance_to_the_next_valence_band_of_its_spin_eV": 0.0}, "ground_state": {"method": "r²SCAN", "program": "dft", "energy_above_hull_meV_per_atom": 0, "magnetic_order": "antiferromagnetic", "kind_of_order_is_decided_in_this_method": false}, "notes_on_the_results": {"notes": ["Electrons: 97 mₑ along c, 210 along a and 1900 along b, with a harmonic mean of 190. Their density-of-states mass, with all bands and valleys, is 30.0 mₑ. At the edge's own wavevector, the next band of its spin lies 0.02 eV higher. Among the states within 0.1 eV of the edge, that vertical distance falls to zero.", "Two bands of one spin meet at the valence top, to within 5 meV.", "The gap of these bands, 0.74 eV, is well under HSE06's, 4.09, so their edges may be other states than the real ones, or have other shapes.", "The magnetic cell is twice as large as the crystal's primitive cell. That folds the bands, so the next band can be the same one, brought from another wavevector.", "The remaining notes are on the crystal's structure and ground state.", "The crystal's relaxation moved far from the starting structure.", "The magnetic order is undecided, since the states that were compared may fill their orbitals differently.", "In its magnetic order, a distortion strains the crystal by up to 0.7% and shifts atoms by up to 0.04 Å, which is averaged out in the structure that is given."], "on_the_method": {"known_error": "We have no test on magnets or on bands as narrow as its electrons' and holes', whose masses depend strongly on the functional, and whose real carriers often hop as small polarons."}}, "run_times": {"this_property": ["r²SCAN single point with band energies, 6 runs (48 atoms, 64 k-points, spin-polarised): from 15 min (bands at 25 k-points) to 44 min (bands at 160 k-points) on 32 vCPUs, summing to 3.2 h.", "BoltzTraP2, band interpolation and Boltzmann transport (48 atoms, 40 bands, 148 irreducible k-points): 7 s on 4 vCPUs (AMD EPYC).", "Together these used 101 vCPU-hours."]}}